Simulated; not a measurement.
{"formula": "Eu2Co(SO4)2(TeO3)2", "space_group": "P-1", "property": "surface energy and work function", "of": {"face": "(0 1 1)", "termination": "O, with SO at 1.39 Å, O at 1.85 Å, O at 2.24 Å and Eu at 3.22 Å beneath it as cut"}, "method": {"name": "r²SCAN on a slab", "program": "dft"}, "notes": ["The cut isn't flat, but goes round some atoms.", "The cut breaks 4.4 Co–O (1.92 Å) and 4.4 Eu–O (2.48 Å) bonds per nm², for the two new faces together.", "The slab is bare and stoichiometric. A learned potential (PET-OMat) chose its cut and starting positions, from which r²SCAN relaxed it.", "The values leave out spin–orbit coupling.", "The remaining notes are on the crystal's structure and ground state.", "r²SCAN can make the volume of a compound of divalent Eu 5% too small. It also binds trivalent Eu too weakly, by about 0.6 eV for each Eu atom beyond its usual error, in our test against measurement.", "r²SCAN can choose the wrong magnetic order in a metal."], "caution": "Some of these results are doubtful; see the notes after them.", "structure": {"cell": {"a": 5.306, "b": 7.796, "c": 8.137, "alpha": 66.9, "beta": 72.15, "gamma": 88.69}, "sites": [["Eu", "2i", 0.1211, 0.2548, 0.5144], ["Co", "1a", 0, 0, 0], ["Te", "2i", 0.4665, 0.7414, 0.1391], ["S", "2i", 0.186, 0.7512, 0.7611], ["O", "2i", 0.006, 0.5987, 0.7824], ["O", "2i", 0.0911, 0.7895, 0.936], ["O", "2i", 0.1775, 0.9183, 0.5924], ["O", "2i", 0.2365, 0.9359, 0.1455], ["O", "2i", 0.2631, 0.5881, 0.3861], ["O", "2i", 0.2813, 0.1639, 0.7859], ["O", "2i", 0.5407, 0.2985, 0.2609]], "relaxed_in": "r²SCAN", "starting_structure": "a calculated one from the Materials Project", "slab": {"atoms": 42, "thickness_A": 13.0, "surface_cell": {"a": 5.31, "b": 8.79, "gamma": 105.3}}}, "values": {"surface_energy_J_per_m2": null, "work_function_eV": null}, "ground_state": {"method": "r²SCAN", "program": "dft", "energy_above_hull_meV_per_atom": 0, "magnetic_order": "ferromagnetic", "kind_of_order_is_decided_in_this_method": false}, "notes_on_the_results": {"notes": ["The slab, or the cell that it's set against, may not have kept the crystal's state of spins and orbitals. So its figures are unreliable, and none is given as a value.", "In r²SCAN+U (U = 2.3 eV on Co) the crystal is a metal. Here it's relaxed and cut without the U, which our slabs keep only for closed shells, or for magnets with a clear gap. The slab's d or f electrons may still have settled in other orbitals than the crystal's, which isn't checked directly.", "The remaining notes are on the crystal's structure and ground state.", "The crystal's relaxation moved far from the starting structure.", "Its Eu has a moment of about 6 μB, which marks it as trivalent, or nearly so. The real trivalent ion has no moment in its ground state, since its orbital moment, which is left out here, cancels its spin. r²SCAN also puts its one empty majority-spin 4f level at or just above the Fermi level, which closes any real gap or makes it far too narrow.", "The magnetic order is undecided, since the lowest states are too close to rank with confidence.", "The ground state's Fermi level lies less than 0.1 eV above a gap of about 0.4 eV, with 1 electron between them for every 21 atoms, and less than 0.1 eV below a gap of about 0.5 eV, with 1 hole between them for every 21 atoms. r²SCAN puts europium's filled 4f states too high, which often closes a gap, and then makes its magnetic order unreliable. In that functional the crystal's electrons nearly fill whole bands, so the real one may well be a semiconductor."], "on_the_method": {"known_error": "None applies, since it gives no value."}}, "run_times": {"this_property": ["The learned potential PET-OMat, first guess at the structure, which DFT may not use (21 atoms): 13 s on 4 vCPUs (Intel Xeon).", "The learned potential PET-OMat, screening and relaxations of candidate slabs, 3 runs (at most 96 atoms): from 2.7 min (1 face) to 7.5 min (12 faces) on 16 vCPUs, summing to 14 min.", "r²SCAN relaxation in a fixed cell, 3 runs (spin-polarised, cell with vacuum): from 3.5 min (42 atoms, 35 k-points, 6 steps) to 13 min (84 atoms, 20 k-points, 8 steps) on 16 vCPUs (AMD EPYC), summing to 24 min.", "r²SCAN single point, 6 runs (spin-polarised): from 4.0 min (21 atoms, 770 k-points) to 9.6 min (84 atoms, 42 k-points, cell with vacuum) on 16 vCPUs (AMD EPYC), summing to 35 min.", "Together these used 19 vCPU-hours.", "These runs were for 3 cuts of its faces together."]}}